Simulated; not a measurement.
{"formula": "Ca2PaN3", "space_group": "Immm", "property": "orbital make-up of the electronic states", "method": {"name": "r²SCAN, with Löwdin's projections of the states", "program": "our DFT code", "known_error": "In our tests on 61 crystals, our DFT code and VASP agreed within 0.05 eV on a centre and 1 point on a share nine times in ten, but another choice of orbitals often changes a share by 10 to 60% of itself, and typically moves a centre by 0.1 eV, or by 0.3 for an early metal's d and 0.7 for a metal's p."}, "notes": ["Our DFT code projects the states on free atoms' orbitals, made orthogonal by Löwdin's method, and our own script averages over energy, so counts and shares are approximate.", "A shell's centre is the mean energy of the middle 80% of its filled states, over all its element's atoms, and its marks are the means around their 10% and 90% points. Its count includes its share of the bonds, so a formally empty shell has one too.", "What a shell has below the lowest energy that is counted, as in the 2s bands of N, O and F, is left out, so its count can be short.", "Energies are from the valence-band top, and states are counted down to −12 eV. A shell may have gaps between its marks, so its centre is a mean and needn't be a level. Weight in a distant band can pull a mark far out, and the centre too.", "In reality the 5f states of Pa are much changed by spin–orbit coupling and by correlation, which are left out, so their figures are only a rough guide.", "The shares of the highest filled and the lowest empty state are means over any states that are degenerate with them. Those within 0.3 eV can differ, since a flatter band nearby can outweigh that state.", "The rest of the states lies in shells that aren't named, such as most elements' outer s, or in no orbital, as between the atoms. Most metals' empty p shells aren't projected on, so their neighbours' counts and shares take in part of that weight.", "The empty d shell of Ca is projected on for the shares, and not for the counts.", "The d shells of Ca and Pa are wide enough to take in part of the neighbours' states, so their weight in the filled states can be too high.", "The remaining notes are on the crystal's structure and ground state.", "Few compounds of Pa have been made, so a missing competing phase is likelier than usual.", "The gap in r²SCAN is typically 20 to 30% too narrow, by our tests.", "With spin–orbit coupling a gap in r²SCAN is usually too narrow, so it needn't be nearer the real one than the gap without."], "values": {"filled_shells": {"Pa 6d": {"electrons_per_atom": 2.1, "centre_eV": -2.37, "lower_mark_eV": -5.0, "upper_mark_eV": -1.1}, "Pa 5f": {"electrons_per_atom": 1.6, "centre_eV": -1.28, "lower_mark_eV": -4.2, "upper_mark_eV": -0.5}, "N 2p": {"electrons_per_atom": 4.3, "centre_eV": -1.57, "lower_mark_eV": -2.9, "upper_mark_eV": -0.6}}, "shares_within_0.3_eV_of_the_valence_band_top_percent": {"N 2p": 67, "Pa 5f": 20, "Ca 3d": 4, "Pa 6d": 1, "the rest": 8}, "shares_within_0.3_eV_of_the_conduction_band_bottom_percent": {"Ca 3d": 42, "Pa 6d": 31, "Pa 5f": 24, "N 2p": 1, "the rest": 1}, "shares_of_the_highest_filled_state_percent": {"N 2p": 74, "Pa 5f": 14, "Ca 3d": 2, "the rest": 9}, "shares_of_the_lowest_empty_state_percent": {"Ca 3d": 51, "Pa 6d": 48, "N 2p": 1, "the rest": 1}}, "structure": {"cell": {"a": 3.553, "b": 4.854, "c": 10.566}, "sites": [["Ca", "4i", 0, 0, 0.3335], ["Pa", "2a", 0, 0, 0], ["N", "2d", 0.5, 0, 0.5], ["N", "4j", 0.5, 0, 0.1396]], "relaxed_in": "r²SCAN", "starting_structure": "a calculated one from the Open Quantum Materials Database"}, "ground_state": {"method": "r²SCAN", "program": "our DFT code", "energy_above_hull_meV_per_atom": 20, "magnetic_order": "none"}, "notes_on_the_results": {"notes": ["The remaining notes are on the crystal's structure and ground state.", "The crystal lies 20 meV per atom above another structure of this formula, one built by analogy with a form of Sr₂PaN₃, in space group Fddd."]}, "run_times": {"this_property": ["Our DFT code, r²SCAN single point with density of states, 2 runs (6 atoms, 8×8×8 k-mesh, 17×17×17 k-mesh for the density of states): 10 to 21 s each on 16 vCPUs.", "Of these, the runs added for the analysis of the shells (methods run: r²SCAN) used 2.7 vCPU-minutes.", "Of these, the runs added for the analysis of the band edges (methods run: r²SCAN) used 5.6 vCPU-minutes.", "A calculation may also rest on runs that weren't added for it."]}}